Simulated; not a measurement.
{"formula": "Rb2KInCl4", "space_group": "P2/m", "property": "electric field gradients and quadrupole couplings", "method": {"name": "r²SCAN+rVV10", "program": "dft", "known_error": "In our tests on 74 crystals, 83 quadrupole couplings of various elements lay typically 10% from the measured ones, and within 25% four times in five, though small ones can be far off."}, "notes": ["The gradients are for atoms at rest. Vzz is the tensor's principal value of largest size. A coupling is the size of eQVzz/h, for the isotope's tabulated quadrupole moment Q (Stone, IAEA, INDC(NDS)-0833, 2021). A site's number counts its element's sites in the structure's order.", "Spin–orbit coupling is left out, which can move the gradients at and beside In. In our tests it moved some heavy elements' by next to nothing, and Bi's in Bi₂Se₃ by over half.", "The remaining notes are on the crystal's structure and ground state.", "The gap of a halide in r²SCAN+rVV10 is typically 25 to 35% too narrow, by our tests."], "caution": "Some of these results are doubtful; see the notes after them.", "values": {"sites": {"Rb1": {"Vzz_1e21_V_per_m2": -0.91, "asymmetry": 0.11, "isotope": "87Rb", "quadrupole_coupling_size_MHz": 2.92, "highest_NQR_line_MHz": 1.46}, "Rb2": {"Vzz_1e21_V_per_m2": -0.81, "asymmetry": 0.26, "isotope": "87Rb", "quadrupole_coupling_size_MHz": 2.62, "highest_NQR_line_MHz": 1.32}, "K": {"Vzz_1e21_V_per_m2": 0.41, "asymmetry": 0.04, "isotope": "39K", "quadrupole_coupling_size_MHz": 0.593, "highest_NQR_line_MHz": 0.297}, "In": {"Vzz_1e21_V_per_m2": 0.53, "asymmetry": 0.96, "isotope": "115In", "quadrupole_coupling_size_MHz": 9.87, "highest_NQR_line_MHz": 1.52}, "Cl1": {"Vzz_1e21_V_per_m2": 1.05, "asymmetry": 0.06, "Vzz_axis": "along its bonds to In and Rb", "isotope": "35Cl", "quadrupole_coupling_size_MHz": 2.08, "highest_NQR_line_MHz": 1.04}, "Cl2": {"Vzz_1e21_V_per_m2": -0.99, "asymmetry": 0.16, "Vzz_axis": "along its bonds to K and Rb", "isotope": "35Cl", "quadrupole_coupling_size_MHz": 1.96, "highest_NQR_line_MHz": 0.986}}}, "structure": {"cell": {"a": 7.817, "b": 4.539, "c": 7.893, "beta": 109.44}, "sites": [["Rb", "1a", 0, 0, 0], ["Rb", "1f", 0, 0.5, 0.5], ["K", "1e", 0.5, 0.5, 0], ["In", "1g", 0.5, 0, 0.5], ["Cl", "2m", 0.2617, 0, 0.7572], ["Cl", "2n", 0.2589, 0.5, 0.2486]], "relaxed_in": "r²SCAN+rVV10", "starting_structure": "a calculated one from the Alexandria database"}, "ground_state": {"method": "r²SCAN+rVV10", "program": "dft", "energy_above_hull_meV_per_atom": 56, "magnetic_order": "none"}, "notes_on_the_results": {"notes": ["By Löwdin's projections, Cl1's p orbital along the axis of Vzz holds 1.88 electrons, and the two across it 1.93 each on average; Cl2's p orbital along the axis of Vzz holds 1.93 electrons, and the two across it 1.87 each on average. These counts move charge from anions to cations, so they compare only between sites with like neighbours, and to about 0.03 electron. In our tests an imbalance of under 0.2 electron followed the gradient poorly.", "Where the asymmetry is near 1, Vzz's sign and axis say little."]}, "run_times": {"this_property": ["r²SCAN+rVV10 single point with electric field gradients (8 atoms, 128 k-points): 22 s on 4 vCPUs (Intel Xeon).", "r²SCAN+rVV10 single point (8 atoms, 128 k-points): 19 s on 4 vCPUs (Intel Xeon).", "Together these used 2.7 vCPU-minutes."]}}